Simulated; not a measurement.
{"formula": "CuRuO4", "space_group": "Pnc2", "property": "magnetic ground state among collinear orders", "method": {"name": "r²SCAN+U (U = 3 eV on Cu)", "program": "dft", "known_error": "It can choose the wrong order, or give one to a crystal that really has none, and on three antiferromagnets of divalent Cu in our tests, r²SCAN with a U made the strongest coupling 1.3 to 1.9 times the measured one. Its competing phases and elements may have used one too. Put on one zero, their energies agreed within 0.13 meV per atom in nine of ten, but about one magnetic run in fifty ended in another state."}, "notes": ["The moments are spins alone, and a site's is that within a sphere whose radius is about 0.4 of its atom's shortest bond. That holds only a third to three quarters of a 4d or 5d ion's spin.", "A label such as O1 counts that element's sites, in the structure's order."], "caution": "Some of these results are doubtful; see the notes after them.", "structure": {"cell": {"a": 4.905, "b": 4.399, "c": 5.629}, "sites": [["Cu", "2a", 0, 0, 0], ["Ru", "2b", 0.5, 0, 0.3195], ["O", "4c", 0.188, 0.2254, 0.2755], ["O", "4c", 0.3348, 0.7446, 0.5492]], "relaxed_in": "r²SCAN+U (U = 3 eV on Cu)", "starting_structure": "a calculated one from the Alexandria database"}, "values": {"magnetic_order": "antiferromagnetic", "kind_of_order_is_decided_in_this_method": true, "net_moment_μB_per_formula_unit": 0.0, "site_moments_μB": {"Cu": [0.66, -0.66], "Ru": [0.84, -0.84], "O1": [0.1, -0.1], "O2": [0.05, -0.05]}, "list_of_orders": [{"order": "the ground state's order (spins opposed in none of the Cu–Ru pairs at 3.05 Å, all at 3.44 Å, all of the Cu–Cu pairs at 3.58 Å, all of the Ru–Ru pairs at 3.58 Å, none of the Cu–Cu pairs at 4.89 Å and none at 5.66 Å)", "energy_meV_per_magnetic_atom": -16.9}, {"order": "Cu opposed to Ru (spins opposed in all of the Cu–Ru pairs at 3.05 Å, all at 3.44 Å, none of the Cu–Cu pairs at 3.58 Å, none of the Ru–Ru pairs at 3.58 Å, none of the Cu–Cu pairs at 4.89 Å and none at 5.66 Å) (0.3 to 0.7 μB on Ru)", "energy_meV_per_magnetic_atom": -0.6}, {"order": "spins opposed in half of the Cu–Ru pairs at 3.05 Å, half at 3.44 Å, half of the Cu–Cu pairs at 3.58 Å, half of the Ru–Ru pairs at 3.58 Å, all of the Cu–Cu pairs at 4.89 Å and none at 5.66 Å (0.3 μB on Ru)", "energy_meV_per_magnetic_atom": -0.5}, {"order": "Cu opposed to Ru (spins opposed in all of the Cu–Ru pairs at 3.05 Å, all at 3.44 Å, none of the Cu–Cu pairs at 3.58 Å, none of the Ru–Ru pairs at 3.58 Å, none of the Cu–Cu pairs at 4.89 Å and none at 5.66 Å) (0.4 μB on Ru)", "energy_meV_per_magnetic_atom": 0}]}, "ground_state": {"method": "r²SCAN+U", "program": "dft", "energy_above_hull_meV_per_atom": 54}, "notes_on_the_results": {"notes": ["By their coarse meshes of k-points, the list's energies can be several meV off.", "Spins are parallel out to 3.04 Å, and opposed in all of the Cu–Ru pairs at 3.45 Å and in all of the Cu–Cu pairs at 3.57 Å. The spins form alternating (010) layers, 2.2 Å apart.", "This is the lowest state found from 20 collinear starts. The list's distances and energies, per Cu or Ru atom, are from rougher runs with fewer k-points, on the structure relaxed from parallel spins. With the two compared states relaxed and with the full k-points, this state lies 23 meV per Cu or Ru atom below the state that parallel spins led to. Some spins of a parallel start turned over by themselves, so there is no relaxed parallel state to compare with. The list leaves out further states, from +1.4 up.", "The electrons with a U may settle in several states, and this is the lowest that a search found in this cell.", "The crystal comes out as a metal with its U, which suits insulators: a U favours moments, and an order of charges or orbitals that would open a gap can be missed.", "The ground state leaves out spin–orbit coupling, which is strong on Ru, and can change or remove the moments, and with them the order and any gap."]}}